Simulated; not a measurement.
{"molecule": "CuCp(N2)", "what": "How (cyclopentadienyl)(dinitrogen)copper ionises, takes up an electron and breaks into ions, in the gas", "formula": "C5H5CuN2", "ligands": {"Cp": "cyclopentadienyl", "N2": "dinitrogen"}, "about": "Each species is calculated as one molecule in vacuum, in its lowest form found. Molecules are chosen to fill series, and some have never been made.", "series": ["The ions of MCp(N2), in the gas", "The ions of Cu(N2)X, in the gas", "The ions of CuCpL (L neutral), in the gas", "Ions by the loss of Cp from MCp(N2), in the gas", "Ions by the loss of X from Cu(N2)X, in the gas", "Ions by the loss of Cp from CuCpL (L neutral), in the gas", "Ions by the loss of N2 from MCp(N2), in the gas", "Ions by the loss of N2 from Cu(N2)X, in the gas", "Ions by the loss of L from CuCpL (L neutral), in the gas"], "method": {"program": "PySCF 2.15.1, with density fitting. Our own code converges most of its orbitals, by direct minimisation, moves the atoms, and does some of its sums in a faster order.", "structures": "Relaxed in ωB97X-D3(BJ) and def2-TZVP (def2-SVP on C and H past 12 atoms), with core potentials beyond Kr, and with diffuse s and p functions for an anion. Differences of its forces gave the harmonic vibrations. Hirshfeld's charges and spins rest on spherical, spin-restricted Hartree–Fock atoms in their ground configurations, with fractional fillings.", "search": "A neutral's shapes, conformers and spins were searched with the learned potential OrbMol-v2, and then with DFT. Each ion was relaxed in its likely spins, first in def2-SVP, from the neutral's structure, from forms that the potential proposed and, with up to 8 atoms, from stretched and bent ones. It's the lowest form that any start reached, even if its bonds changed. Other isomers weren't searched for, and may lie lower. A second search for CuCp(N2)⁻ started with a neutral ligand pulled off.", "energies": "Differences of single points on those structures, with all electrons and scalar relativity (X2C), in x2c-TZVPPall with diffuse s, p and d functions (on H, x2c-TZVPall with a diffuse s). Each electronic state is the lowest found in ωB97X-D3(BJ), and the other methods start from it. Open shells are unrestricted, and so is a singlet where that was found to lower it. The main method is ωB97M-V, whose VV10 term is added after convergence, and B2GP-PLYP is a double hybrid. Each species has the spin that is lowest in ωB97M-V, unless all three other functionals put another lower. PBE0, and r²SCAN more so, tend to spread a hole or an extra electron too widely, which makes such ions too stable. An anion counts only if it holds its electron, in ωB97M-V and at its own structure, since the energy of one that doesn't depends on the basis.", "CCSD(T)": "On BHandHLYP's determinant of the same state, in x2c-QZVPPall with diffuse s to f functions (on H, x2c-TZVPPall with diffuse s and p). The empty orbitals are cut to the natural ones with fillings over about 10⁻⁴, and MP2 adds the rest. The valence is correlated, with the outer core of groups 1 to 12 and the filled d shell of groups 13 and 14. It isn't extrapolated to a complete basis.", "shared_terms": "Every method's value includes the same spin–orbit shift, from two-component X2C with Boettger's screening, in a split-valence basis, with 30% exact and 70% non-collinear Slater exchange, whose spin part is scaled where a transition metal's spin would otherwise change. In tests that scaling itself lowered a state by up to 0.14 eV (2% of an ionisation energy), and which states had it isn't recorded. The shift can also miss much of a degenerate level's lowering, which matters most in small radicals of heavy metals. Adiabatic values and thresholds are for 0 K, with the same unscaled zero-point energies. Vertical ones have none. An affinity is positive where the anion lies below the neutral.", "neutrals_whose_search_was_refined_in_PBE0-D3(BJ)_in_dft": ["CuCp(N2)", "Cp", "CuCp", "N2"]}, "checks_against_measurements": ["On 24 measured vertical ionisation energies of transition metals' compounds (d⁰ and d¹⁰ halides and oxides, metallocenes and two carbonyls), ωB97M-V is off by a mean of 0.22 eV (2.3%), which passes the limit of 5% that was set beforehand, as do its trends. It had no case like this one, so this counts as unchecked.", "On 23 measured adiabatic ionisation energies of transition metals' compounds (small oxides, carbonyls, Cp compounds and three monofluorides), ωB97M-V is off by a mean of 0.22 eV (2.9%), which passes the limit of 5% that was set beforehand, as do its trends. It had no case like this one, so this counts as unchecked.", "On 36 measured adiabatic electron affinities of transition metals' compounds (mostly oxides and carbonyls, with only two halides), ωB97M-V is off by a mean of 0.20 eV (9.8%), which passes the limit of 12% that was set beforehand, as do its trends. It had no case like this one, so this counts as unchecked.", "On 14 measured vertical detachment energies (two thirds of them of metal halides' closed-shell anions), ωB97M-V is off by a mean of 0.13 eV (2.7%), but that is too few to judge. It gave no value for 1 more. Its mean signed error is -2.0%, and its largest is 0.22 eV. Its differences between related molecules are 17% off, and 5 of the 5 that are clearly not zero have the right sign. The other methods' mean errors are PBE0-D3(BJ) 11.1% on 14, r²SCAN-D4 15.0% on 14, B2GP-PLYP-D3(BJ) 5.4% on 14, CCSD(T) 1.2% on 14.", "On 16 measured thresholds of dissociative ionisation (of halomethanes, three hydrides and three carbonyls), ωB97M-V is off by a mean of 0.25 eV (2.1%), which passes the limit of 3% that was set beforehand, as do its trends. It had no case like this one, so this counts as unchecked.", "Vertical affinities and the other thresholds have no check of their own."], "check_of_the_search": "120 of these molecules, of up to 25 atoms, were drawn at random and calculated again from other starts, with twice the search. Of 63 main-group ones, 59 kept their ionisation energies and adiabatic affinity within 0.05 eV (about 0.5% of an ionisation energy), and in 1 a value changed by over 0.2 eV or only one search found the ion. Of 57 with a transition metal, 54 kept their ionisation energies and adiabatic affinity within 0.05 eV (about 0.5% of an ionisation energy), and in none a value changed by over 0.2 eV or only one search found the ion.", "check_in_a_second_code": "Psi4 1.11 repeated ωB97M-V's single points for 56 small molecules drawn at random, from its own first guess and with no search for the electronic state. Of 99 adiabatic ionisation energies and affinities, 88 agree within 0.02 eV (about 0.2% of an ionisation energy, or 1% of an affinity), and 9 differ by over 0.1 eV. In 8 of those Psi4's total energies are the higher, as they would be if it stopped in a higher state. The median difference is 0.3 meV. ", "doubts": ["Some of these results are doubtful; see the notes after them."], "ionisation": {"vertical_ionisation_energy": {"eV": {"ωB97M-V": 7.73, "PBE0-D3(BJ)": 7.73, "r²SCAN-D4": 7.76, "B2GP-PLYP-D3(BJ)": 7.84, "CCSD(T)": 7.83}, "agreement": "They agree on its sign, and span 0.11 eV (1% of ωB97M-V's).", "of_which_eV": {"spin–orbit": -0.01}}, "adiabatic_ionisation_energy": {"eV": {"ωB97M-V": 7.52, "PBE0-D3(BJ)": 7.58, "r²SCAN-D4": 7.68, "B2GP-PLYP-D3(BJ)": 7.72, "CCSD(T)": 7.68}, "agreement": "They agree on its sign, and span 0.20 eV (3% of ωB97M-V's).", "of_which_eV": {"zero-point": -0.1, "spin–orbit": 0.0}}, "the_ion's_relaxation_from_the_neutral's_structure_in_ωB97M-V_eV": -0.13, "the_orbital_that_is_emptied_in_ωB97M-V": {"percent_on": {"C 2p": 80, "Cu 3d": 15}, "rms_radius_Å": 1.9, "without_that_electron_it_is_a": "doublet"}}, "attachment": {"adiabatic_electron_affinity": {"eV": {"ωB97M-V": -0.12, "PBE0-D3(BJ)": -0.01, "r²SCAN-D4": -0.05, "B2GP-PLYP-D3(BJ)": -0.26, "CCSD(T)": -0.39}, "agreement": "They leave its sign open, as one is within 0.05 eV of zero, and span 0.38 eV (317% of ωB97M-V's).", "of_which_eV": {"zero-point": 0.1, "spin–orbit": 0.0}}, "anion's_vertical_detachment_energy": {"eV": {"ωB97M-V": 0.81, "PBE0-D3(BJ)": 0.88, "r²SCAN-D4": 0.84, "B2GP-PLYP-D3(BJ)": 0.58, "CCSD(T)": 0.57}, "agreement": "They agree on its sign, and span 0.31 eV (38% of ωB97M-V's).", "of_which_eV": {"spin–orbit": 0.0}}, "the_extra_electron's_orbital_in_the_relaxed_anion_in_ωB97M-V": {"percent_on": {"N 2p": 84, "Cu 4s": 7, "beyond the free atoms' filled and partly filled shells": 6}, "rms_radius_Å": 1.7, "without_that_electron_it_is_a": "singlet"}, "notes": ["At the neutral's structure, CuCp(N2)⁻ isn't bound in these calculations, so no vertical affinity is given.", "In ωB97M-V the anion lies above the neutral and a free electron, so it's at best metastable."]}, "breaking": {"a_threshold_is": "The least energy that an electron has to bring, for two parts at rest in their lowest forms. An ion can appear later than that, since no barrier or rate of breaking is calculated, and attachment happens only at the molecule's resonances, which aren't calculated either. A negative threshold means that the step gives out energy. To break a bond into neutrals or an ion pair, an electron usually has to excite the molecule first, which can take several eV more than the energy given. Only the breaks that are listed were calculated, and another, such as one within a ligand or the loss of H2 or HX, may need less.", "breaks": [{"parts": [{"species": "Cu(N2)", "name": "(dinitrogen)copper", "spins": {"Cu(N2)": "doublet", "Cu(N2)⁺": "singlet", "Cu(N2)⁻": "singlet"}, "in_ωB97M-V_eV": {"adiabatic ionisation energy, to Cu(N2)⁺ (rearranged)": 6.69, "adiabatic electron affinity": 1.13}, "notes": ["Cu(N2) has its N2 only loosely held, 3.3 Å from Cu at the nearest, with no true bond.", "Cu(N2)⁺ has 1 new Cu–N contact at a bonding distance (1.96 Å)."]}, {"species": "Cp", "name": "cyclopentadienyl radical", "spins": {"Cp": "doublet", "Cp⁺": "triplet", "Cp⁻": "singlet"}, "in_ωB97M-V_eV": {"adiabatic ionisation energy": 8.32, "adiabatic electron affinity": 1.78}}], "thresholds": [{"bond dissociation energy at 0 K": "CuCp(N2) → Cu(N2) + Cp", "eV": {"ωB97M-V": 3.31, "PBE0-D3(BJ)": 3.3, "r²SCAN-D4": 3.8, "B2GP-PLYP-D3(BJ)": 3.57, "CCSD(T)": 3.86}, "agreement": "They agree on its sign, and span 0.56 eV (17% of ωB97M-V's).", "of_which_eV": {"zero-point": -0.2, "spin–orbit": 0.0}}, {"dissociative ionisation": "e⁻ + CuCp(N2) → Cu(N2)⁺ (rearranged) + Cp + 2 e⁻", "eV": {"ωB97M-V": 10.0, "PBE0-D3(BJ)": 10.19, "r²SCAN-D4": 10.74, "B2GP-PLYP-D3(BJ)": 10.33, "CCSD(T)": 10.49}, "agreement": "They agree on its sign, and span 0.74 eV (7% of ωB97M-V's).", "of_which_eV": {"zero-point": -0.16, "spin–orbit": 0.0}, "dissociation_energy_of_CuCp(N2)⁺_into_these_in_ωB97M-V_eV": 2.48}, {"dissociative ionisation": "e⁻ + CuCp(N2) → Cu(N2) + Cp⁺ + 2 e⁻", "eV": {"ωB97M-V": 11.63, "PBE0-D3(BJ)": 11.55, "r²SCAN-D4": 12.0, "B2GP-PLYP-D3(BJ)": 11.75, "CCSD(T)": 12.25}, "agreement": "They agree on its sign, and span 0.70 eV (6% of ωB97M-V's).", "of_which_eV": {"zero-point": -0.12, "spin–orbit": 0.0}, "dissociation_energy_of_CuCp(N2)⁺_into_these_in_ωB97M-V_eV": 4.11}, {"dissociative attachment": "e⁻ + CuCp(N2) → Cu(N2)⁻ + Cp", "eV": {"ωB97M-V": 2.18, "PBE0-D3(BJ)": 2.2, "r²SCAN-D4": 2.55, "B2GP-PLYP-D3(BJ)": 2.49, "CCSD(T)": 2.61}, "agreement": "They agree on its sign, and span 0.43 eV (20% of ωB97M-V's).", "of_which_eV": {"zero-point": -0.2, "spin–orbit": 0.0}, "dissociation_energy_of_CuCp(N2)⁻_into_these_in_ωB97M-V_eV": 2.06}, {"dissociative attachment": "e⁻ + CuCp(N2) → Cu(N2) + Cp⁻", "eV": {"ωB97M-V": 1.53, "PBE0-D3(BJ)": 1.57, "r²SCAN-D4": 2.12, "B2GP-PLYP-D3(BJ)": 1.73, "CCSD(T)": 2.05}, "agreement": "They agree on its sign, and span 0.59 eV (39% of ωB97M-V's).", "of_which_eV": {"zero-point": -0.2, "spin–orbit": 0.0}, "dissociation_energy_of_CuCp(N2)⁻_into_these_in_ωB97M-V_eV": 1.41}, {"ion pair": "e⁻ + CuCp(N2) → Cu(N2)⁺ (rearranged) + Cp⁻ + e⁻", "eV": {"ωB97M-V": 8.22, "PBE0-D3(BJ)": 8.46, "r²SCAN-D4": 9.05, "B2GP-PLYP-D3(BJ)": 8.49, "CCSD(T)": 8.68}, "agreement": "They agree on its sign, and span 0.83 eV (10% of ωB97M-V's).", "of_which_eV": {"zero-point": -0.16, "spin–orbit": 0.0}}]}, {"parts": [{"species": "CuCp", "name": "(cyclopentadienyl)copper", "spins": {"CuCp": "singlet", "CuCp⁺": "doublet", "CuCp⁻": "doublet"}, "in_ωB97M-V_eV": {"adiabatic ionisation energy": 7.52, "adiabatic electron affinity": 0.72}}, {"species": "N2", "name": "nitrogen", "spins": {"N2": "singlet", "N2⁺": "doublet"}, "in_ωB97M-V_eV": {"adiabatic ionisation energy": 15.95}, "notes": ["No form of N2⁻ was found that holds its electron and lies less than 1 eV above N2, in ωB97X-D3(BJ) and without zero-point energy."]}], "thresholds": [{"bond dissociation energy at 0 K": "CuCp(N2) → CuCp + N2", "eV": {"ωB97M-V": 0.93, "PBE0-D3(BJ)": 1.18, "r²SCAN-D4": 1.61, "B2GP-PLYP-D3(BJ)": 1.21, "CCSD(T)": 1.24}, "agreement": "They agree on its sign, and span 0.68 eV (73% of ωB97M-V's).", "of_which_eV": {"zero-point": -0.08, "spin–orbit": 0.0}}, {"dissociative ionisation": "e⁻ + CuCp(N2) → CuCp⁺ + N2 + 2 e⁻", "eV": {"ωB97M-V": 8.44, "PBE0-D3(BJ)": 8.61, "r²SCAN-D4": 8.95, "B2GP-PLYP-D3(BJ)": 8.81, "CCSD(T)": 8.86}, "agreement": "They agree on its sign, and span 0.51 eV (6% of ωB97M-V's).", "of_which_eV": {"zero-point": -0.15, "spin–orbit": 0.0}, "dissociation_energy_of_CuCp(N2)⁺_into_these_in_ωB97M-V_eV": 0.93}, {"dissociative ionisation": "e⁻ + CuCp(N2) → CuCp + N2⁺ + 2 e⁻", "eV": {"ωB97M-V": 16.88, "PBE0-D3(BJ)": 16.91, "r²SCAN-D4": 17.17, "B2GP-PLYP-D3(BJ)": 16.78, "CCSD(T)": 16.79}, "agreement": "They agree on its sign, and span 0.39 eV (2% of ωB97M-V's).", "of_which_eV": {"zero-point": -0.09, "spin–orbit": 0.0}, "dissociation_energy_of_CuCp(N2)⁺_into_these_in_ωB97M-V_eV": 9.36}, {"dissociative attachment": "e⁻ + CuCp(N2) → CuCp⁻ + N2", "eV": {"ωB97M-V": 0.21, "PBE0-D3(BJ)": 0.3, "r²SCAN-D4": 0.54, "B2GP-PLYP-D3(BJ)": 0.42, "CCSD(T)": 0.47}, "agreement": "They agree on its sign, and span 0.33 eV (157% of ωB97M-V's).", "of_which_eV": {"zero-point": -0.14, "spin–orbit": 0.0}, "dissociation_energy_of_CuCp(N2)⁻_into_these_in_ωB97M-V_eV": 0.08}, {"ion pair": "e⁻ + CuCp(N2) → CuCp⁻ + N2⁺ + e⁻", "eV": {"ωB97M-V": 16.16, "PBE0-D3(BJ)": 16.03, "r²SCAN-D4": 16.1, "B2GP-PLYP-D3(BJ)": 15.99, "CCSD(T)": 16.01}, "agreement": "They agree on its sign, and span 0.17 eV (1% of ωB97M-V's).", "of_which_eV": {"zero-point": -0.14, "spin–orbit": 0.0}}]}], "notes": ["In ωB97M-V the lowest dissociative ionisation here is e⁻ + CuCp(N2) → CuCp⁺ + N2 + 2 e⁻, at 8.44 eV. It's the lowest in the other methods too.", "In ωB97M-V the lowest dissociative attachment here is e⁻ + CuCp(N2) → CuCp⁻ + N2, at 0.21 eV. It's the lowest in the other methods too."]}, "structures": [{"species": "CuCp(N2)", "spin": "singlet", "in_ωB97X-D3(BJ)": {"parts": [{"part": "Cu", "count": 1, "Hirshfeld_charge_e": 0.39}, {"part": "Cp", "count": 1, "distances_Å": {"Cu–C": [2.197, 2.197, 2.197, 2.197, 2.197]}, "Hirshfeld_charge_e": -0.39}, {"part": "N2", "count": 1, "distances_Å": {"Cu–N": 1.845}, "Hirshfeld_charge_e": 0.0}], "angles_degrees": {"Cp–Cu–N": [180]}, "zero_point_energy_eV": 2.496, "atoms_Å": "Cu 0.000 0.000 0.000; C -0.951 1.599 1.168; C 0.448 1.588 1.450; C 0.771 0.325 2.031; C -0.429 -0.444 2.108; C -1.493 0.343 1.574; H -1.513 2.432 0.745; H 1.142 2.411 1.281; H 1.755 0.014 2.383; H -0.521 -1.446 2.528; H -2.541 0.048 1.516; N 0.331 -0.689 -1.679; N 0.528 -1.097 -2.675"}}, {"species": "CuCp(N2)⁺", "spin": "doublet", "⟨S²⟩_in_ωB97M-V": 0.76, "starts_relaxed": {"by the learned potential": 22, "by DFT": 2}, "in_ωB97X-D3(BJ)": {"parts": [{"part": "Cu", "count": 1, "Hirshfeld_charge_e": 0.54, "Hirshfeld_spin": 0.19}, {"part": "Cp", "count": 1, "distances_Å": {"Cu–C": [2.245, 2.248, 2.25, 2.25, 2.268]}, "Hirshfeld_charge_e": 0.32, "Hirshfeld_spin": 0.8}, {"part": "N2", "count": 1, "distances_Å": {"Cu–N": 1.944}, "Hirshfeld_charge_e": 0.15, "Hirshfeld_spin": 0.01}], "angles_degrees": {"Cp–Cu–N": [178]}, "zero_point_energy_eV": 2.4, "atoms_Å": "Cu 0.000 0.000 0.000; C -0.985 1.644 1.212; C 0.389 1.629 1.499; C 0.733 0.318 2.098; C -0.426 -0.434 2.167; C -1.515 0.383 1.619; H -1.553 2.475 0.794; H 1.093 2.449 1.339; H 1.724 0.029 2.451; H -0.536 -1.435 2.586; H -2.562 0.078 1.558; N 0.319 -0.721 -1.777; N 0.496 -1.125 -2.773"}}, {"species": "CuCp(N2)⁻", "spin": "doublet", "⟨S²⟩_in_ωB97M-V": 0.75, "starts_relaxed": {"by the learned potential": 18, "by DFT": 3}, "in_ωB97X-D3(BJ)": {"parts": [{"part": "Cu", "count": 1, "Hirshfeld_charge_e": 0.33, "Hirshfeld_spin": 0.11}, {"part": "Cp", "count": 1, "distances_Å": {"Cu–C": [2.139, 2.189, 2.602, 2.668, 2.885]}, "Hirshfeld_charge_e": -0.7, "Hirshfeld_spin": 0.03}, {"part": "N2", "count": 1, "distances_Å": {"Cu–N": 1.904}, "Hirshfeld_charge_e": -0.63, "Hirshfeld_spin": 0.86}], "angles_degrees": {"Cp–Cu–N": [150]}, "zero_point_energy_eV": 2.399, "atoms_Å": "Cu 0.000 0.000 0.000; C -1.698 1.292 1.489; C -0.288 1.511 1.486; C 0.326 0.381 2.130; C -0.714 -0.509 2.520; C -1.949 0.055 2.127; H -2.448 1.964 1.065; H 0.220 2.427 1.176; H 1.386 0.281 2.376; H -0.574 -1.472 3.018; H -2.930 -0.413 2.244; N -0.058 -1.010 -1.614; N 0.582 -1.100 -2.588"}}], "notes_on_the_results": {"doubts": ["ωB97M-V is 0.63 eV from CCSD(T) for e⁻ + CuCp(N2) → Cu(N2) + Cp⁺ + 2 e⁻ (and over 0.35 eV for 6 more thresholds), so the main value is unsure.", "CCSD(T) is unsure, since its triples move it by 0.68 eV for e⁻ + CuCp(N2) → Cu(N2)⁺ (rearranged) + Cp + 2 e⁻ (and over 0.6 eV for 1 more threshold).", "CuCp(N2)⁺ keeps 1 imaginary mode, of up to 80i cm⁻¹, which pushing the atoms that way didn't remove.", "CuCp⁻ keeps 1 imaginary mode, of up to 67i cm⁻¹, which pushing the atoms that way didn't remove."]}, "run_times": ["ωB97X-D3(BJ) relaxations of a neutral species, with its vibrations, and its single points in four functionals and with spin–orbit coupling, and its ions at that structure, its Hartree–Fock orbitals and its dipole in small fields, in PySCF, 2 runs (11 to 13 atoms): 721 to 759 s each on 8 vCPUs (AMD EPYC).", "CCSD(T) in a quadruple-zeta basis, in PySCF, 5 runs (13 atoms): 924 to 14,892 s each on 32 vCPUs (AMD EPYC, Intel Xeon).", "search over the ions' shapes, conformers and spins, with the learned potential OrbMol-v2, 4 runs (3 to 13 atoms): 23 to 57 s each on 4 vCPUs (AMD EPYC, Intel Xeon).", "ωB97X-D3(BJ) relaxations of a cation, with its vibrations, and its single points in four functionals and with spin–orbit coupling, in PySCF, 2 runs (11 to 13 atoms): 864 to 880 s each on 8 vCPUs (AMD EPYC).", "ωB97X-D3(BJ) relaxations of an anion, with its vibrations, and its single points in four functionals and with spin–orbit coupling, in PySCF, 2 runs (11 to 13 atoms): 577 to 1,393 s each on 8 vCPUs (AMD EPYC, Intel Xeon).", "ωB97X-D3(BJ) relaxations of an anion, with its vibrations, and its single points in four functionals and with spin–orbit coupling, in PySCF (13 atoms): 1,032 s on 16 vCPUs (Intel Xeon).", "search over shapes, conformers and spins, with the learned potential OrbMol-v2 (3 atoms): 13 s on 4 vCPUs (AMD EPYC).", "ωB97X-D3(BJ) relaxations of a neutral species, with its vibrations, and its single points in four functionals and with spin–orbit coupling, and its ions at that structure, its Hartree–Fock orbitals and its dipole in small fields, in PySCF, 3 runs (2 to 10 atoms): 27 to 519 s each on 4 vCPUs (AMD EPYC).", "CCSD(T) in a quadruple-zeta basis, in PySCF, 9 runs (3 to 10 atoms): 30 to 487 s each on 8 vCPUs (AMD EPYC, Intel Xeon).", "ωB97X-D3(BJ) relaxations of a cation, with its vibrations, and its single points in four functionals and with spin–orbit coupling, in PySCF, 3 runs (2 to 10 atoms): 27 to 537 s each on 4 vCPUs (AMD EPYC).", "ωB97X-D3(BJ) relaxations of an anion, with its vibrations, and its single points in four functionals and with spin–orbit coupling, in PySCF, 2 runs (3 to 10 atoms): 241 to 441 s each on 4 vCPUs (AMD EPYC).", "CCSD(T) in a quadruple-zeta basis, in PySCF, 6 runs (11 atoms): 300 to 5,424 s each on 16 vCPUs (AMD EPYC, Intel Xeon).", "CCSD(T) in a quadruple-zeta basis, in PySCF, 2 runs (2 atoms): 12 to 13 s each on 4 vCPUs (AMD EPYC).", "ωB97X-D3(BJ) relaxations of an anion, in PySCF (2 atoms): 14 s on 4 vCPUs (AMD EPYC)."]}